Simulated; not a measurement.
{"series": "Zn on B's site in different crystals, at a charge of −1, as a scatterer of heat", "what_changes": "the host, in order of its own conductivity", "about": "These values are gathered from the members' own records, and the series may have further members that aren't given here. A pair of members is compared in the methods that have both. The methods disagree on it if two put it in opposite orders, each by more than any stated margin, and it's otherwise too close to tell if one is within that margin. Signs are counted likewise. A percentage is null where the mean size is within the margin. Agreement between methods doesn't show that they're right.", "quantities": [{"quantity": "the thermal resistivity that 1e20 defects per cm³ add at 300 K, in m K/kW", "methods_and_checks": ["Each value is from VASP's force constants in that method, our T-matrix for one defect, and phono3py's Boltzmann equation, with our own sum over the three lowest branches. HSE06 and PBEsol take part of their force constants from r²SCAN, so the three aren't independent. Scattering by free carriers is left out, and for dopants that give them the measured added resistivity is typically four times r²SCAN's. For other impurities r²SCAN's is typically off by a factor of 1.6, either way. Both missed our pass mark of 1.5. Defects nearly always lower the conductivity, so the tally of signs says little here."], "members": [{"member": "cubic BN", "r²SCAN": 1.77, "HSE06": 1.67, "PBEsol": 1.72}, {"member": "BAs", "r²SCAN": 5.97, "HSE06": 5.87, "PBEsol": 5.83}], "agreement": {"all methods": {"on_each_member's_sign": {"agree": 2, "disagree": 0}, "on_each_pair's_order": {"agree": 1, "disagree": 0}}, "HSE06 against r²SCAN": {"on_each_member's_sign": {"agree": 2, "disagree": 0}, "on_each_pair's_order": {"agree": 1, "disagree": 0}, "mean_difference": -0.1, "mean_absolute_difference_as_percent_of_the_mean_size": 2.6, "mean_absolute_difference_in_changes_between_members_as_percent_of_their_mean_size": 0.0}, "PBEsol against r²SCAN": {"on_each_member's_sign": {"agree": 2, "disagree": 0}, "on_each_pair's_order": {"agree": 1, "disagree": 0}, "mean_difference": -0.095, "mean_absolute_difference_as_percent_of_the_mean_size": 2.5, "mean_absolute_difference_in_changes_between_members_as_percent_of_their_mean_size": 2.1}}}, {"quantity": "the fall in the conductivity, as a mean over directions, at 300 K with 1e20 defects per cm³, in per cent", "methods_and_checks": ["Each value is from VASP's force constants in that method, our T-matrix for one defect, and phono3py's Boltzmann equation, with our own sum over the three lowest branches. HSE06 and PBEsol take part of their force constants from r²SCAN, so the three aren't independent. Scattering by free carriers is left out, and for dopants that give them the measured added resistivity is typically four times r²SCAN's. For other impurities r²SCAN's is typically off by a factor of 1.6, either way. Both missed our pass mark of 1.5. Defects nearly always lower the conductivity, so the tally of signs says little here."], "members": [{"member": "cubic BN", "r²SCAN": 58.3, "HSE06": 59.5, "PBEsol": 59.2}, {"member": "BAs", "r²SCAN": 89.6, "HSE06": 90.5, "PBEsol": 87.9}], "agreement": {"margin": 1.0, "all methods": {"on_each_member's_sign": {"agree": 2, "disagree": 0}, "on_each_pair's_order": {"agree": 1, "disagree": 0}}, "HSE06 against r²SCAN": {"on_each_member's_sign": {"agree": 2, "disagree": 0}, "on_each_pair's_order": {"agree": 1, "disagree": 0}, "mean_difference": 1.05, "mean_absolute_difference_as_percent_of_the_mean_size": 1.4, "mean_absolute_difference_in_changes_between_members_as_percent_of_their_mean_size": 1.0}, "PBEsol against r²SCAN": {"on_each_member's_sign": {"agree": 2, "disagree": 0}, "on_each_pair's_order": {"agree": 1, "disagree": 0}, "mean_difference": -0.4, "mean_absolute_difference_as_percent_of_the_mean_size": 1.8, "mean_absolute_difference_in_changes_between_members_as_percent_of_their_mean_size": 8.3}}}, {"quantity": "the guest's mean stiffness against being moved alone, as a change in per cent from that of the atom that it replaces", "methods_and_checks": ["Each value is from VASP's force constants in that method, our T-matrix for one defect, and phono3py's Boltzmann equation, with our own sum over the three lowest branches. HSE06 and PBEsol take part of their force constants from r²SCAN, so the three aren't independent. Scattering by free carriers is left out, and for dopants that give them the measured added resistivity is typically four times r²SCAN's. For other impurities r²SCAN's is typically off by a factor of 1.6, either way. Both missed our pass mark of 1.5."], "members": [{"member": "cubic BN", "r²SCAN": -9.0, "HSE06": -12.0, "PBEsol": -12.0}, {"member": "BAs", "r²SCAN": -11.0, "HSE06": -16.0, "PBEsol": -13.0}], "agreement": {"margin": 2.0, "all methods": {"on_each_member's_sign": {"agree": 2, "disagree": 0}, "on_each_pair's_order": {"agree": 0, "disagree": 0, "too_close_to_tell": 1}}, "HSE06 against r²SCAN": {"on_each_member's_sign": {"agree": 2, "disagree": 0}, "on_each_pair's_order": {"agree": 0, "disagree": 0, "too_close_to_tell": 1}, "mean_difference": -4.0, "mean_absolute_difference_as_percent_of_the_mean_size": 40.0, "mean_absolute_difference_in_changes_between_members_as_percent_of_their_mean_size": null}, "PBEsol against r²SCAN": {"on_each_member's_sign": {"agree": 2, "disagree": 0}, "on_each_pair's_order": {"agree": 0, "disagree": 0, "too_close_to_tell": 1}, "mean_difference": -2.5, "mean_absolute_difference_as_percent_of_the_mean_size": 25.0, "mean_absolute_difference_in_changes_between_members_as_percent_of_their_mean_size": null}}}]}